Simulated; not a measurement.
{"formula": "NbNiRhIn", "space_group": "F-43m", "property": "optical response and colour of a metal", "method": {"name": "r²SCAN", "program": "dft", "known_error": "In our tests on 21 metals, its reflectance near 633 nm missed the measured one by 4 percentage points in the median, but by 19 to 28 in copper, TiN and AuAl₂, and in an earlier test by 38 in VN."}, "notes": ["The spectrum is that of independent particles, without local fields or spin–orbit coupling. The free electrons' damping isn't calculated, but taken as 0.1 eV. The transitions between bands are smeared by 0.1 eV, and their lifetimes, which would smooth peaks and dips, are left out.", "A reflectance is a flat surface's at normal incidence, and the colour is that of its mirror reflection in daylight. They and ε are means over polarisations. The film is free-standing and has that mean ε, and the sunlight is AM1.5G. The sphere is far smaller than the wavelength, and a value for a range is a mean over photon energy. The dip is the lowest clear local minimum from 390 to 750 nm, and its place is only rough.", "These are the figures of the magnetic order that is given, and can change much with that order. The plasma energy and colour can be far off if the moments are false.", "The lowest plasmon is taken as the first energy at which ε₁ rises through zero with an ε₂ under 2, or under 5 if that zero is sharp. The strongest peak of energy loss can lie far higher. Over 8 eV ε₁ often grazes zero, so the plasmon can be many eV wide, and another zero could have counted. Its energy hasn't been tested against measurement.", "The remaining notes are on the crystal's structure and ground state.", "r²SCAN can give a metal moments that are too large, or that the real one lacks, and can choose the wrong order."], "values": {"unscreened_plasma_energy_of_free_electrons_eV": 2.47, "lowest_plasmon_eV": 14.56, "interband_onset_eV": null, "reflectance_percent": {"450 nm": 54, "550 nm": 48, "633 nm": 53, "650 nm": 54}, "permittivity_at_633_nm": {"ε1": 5.8, "ε2": 23}, "dip_in_reflectance": {"wavelength_nm": 570, "reflectance_percent": 47}, "interband_ε2": {"0.5 eV": 28, "0.75 eV": 22, "1 eV": 31, "1.25 eV": 36, "1.5 eV": 28, "2 eV": 22, "3 eV": 25, "5 eV": 9.8}, "colour_CIELAB": {"L*": 75, "a*": 4, "b*": -4, "C*": 6}, "sunlight_absorbed_by_an_opaque_piece_percent": 46, "daylight_through_a_10_nm_film_percent": 22, "absorption_of_a_small_sphere_in_water_um2_per_um3": {"400 to 700 nm": 8.9, "700 to 1350 nm": 3.5}, "mean_interband_ε2_from_800_to_2500_nm": 29}, "structure": {"cell": {"a": 6.282}, "sites": [["Nb", "4a", 0, 0, 0], ["Ni", "4c", 0.25, 0.25, 0.25], ["Rh", "4d", 0.75, 0.75, 0.75], ["In", "4b", 0.5, 0.5, 0.5]], "relaxed_in": "r²SCAN", "starting_structure": "a calculated one from the Open Quantum Materials Database"}, "ground_state": {"method": "r²SCAN", "program": "dft", "energy_above_hull_meV_per_atom": 96, "magnetic_order": "ferromagnetic"}, "notes_on_the_results": {"notes": ["The mean ε₁ first rises through zero at 0.37 eV, but with an ε₂ of 37 that is too damped to count as a plasmon. The lowest zero that is sharp, or has little loss, is the plasmon at 14.56 eV.", "Up to 8 eV, the mean ε₂ of the transitions between bands has local peaks of 36 at 1.2 eV and 28 at 3.2 eV. It is already over 1 at 0.3 eV, the lowest energy that is looked at, so no onset is given. A clear window, in which it stays under 1 just above the plasmon, is looked for only where the plasmon lies under 5 eV.", "The absorption of a small sphere of it in water has no strong, clear peak between 0.5 and 5 eV, but rises to 54 μm² per μm³ by 5 eV. The sphere's plasmon needs ε₁ near −3.5 and a small ε₂."]}, "run_times": {"this_property": ["r²SCAN single point with independent-particle optics (4 atoms, 15×15×15 k-mesh, 67 bands, k·p interpolation between the k-points, spin-polarised): 80 s on 4 vCPUs (AMD EPYC)."]}}